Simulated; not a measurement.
{"formula": "Nb", "space_group": "Im-3m", "property": "the elastic constants, and the bulk, shear and Young's moduli", "method": {"name": "small strains, starting from the crystal as relaxed in BLYP", "program": "our DFT code", "run_in": "BLYP", "as_run": ["Our DFT code strained the relaxed crystal, in BLYP."], "by_quantity": ["elastic constant C₁₁, elastic constant C₁₂, elastic constant C₁₃, elastic constant C₃₃, elastic constant C₄₄, elastic constant C₆₆: BLYP; from a calculation that gave no moduli"], "in_general": "The cell is strained slightly along each independent direction, its atoms are relaxed, and the elastic constants are read from the stresses, in the ground state's own method and magnetic order. The moduli are Hill's means for a dense polycrystal at 0 K. They say how a perfect crystal gives at first, and nothing of when it yields or breaks. Our DFT code, VASP or ABINIT gives the forces and stresses, and our own scripts fit the constants to them. Outside our DFT code they also relax the atoms, and they correct VASP's stress for its cutoff."}, "notes": ["Our DFT code strained the relaxed crystal, in BLYP."], "values": {"bulk_modulus_in_GPa": null, "shear_modulus_in_GPa": null, "Young's_modulus_in_GPa": null}, "structure": {"cell": {"a": 3.351}, "sites": [["Nb", "2a", 0, 0, 0]], "relaxed_in": "BLYP", "starting_structure": "a measured one from the Crystallography Open Database"}, "notes_on_the_results": {"notes": ["Elastic constants in GPa (atoms relaxed under strains of about 2%): C₁₁ = 220, C₁₂ = 127, C₄₄ = −0.1.", "No moduli are given, since the strain ε₆ costs too little to tell whether the crystal is mechanically stable."]}, "run_times": {"this_calculation": ["Our DFT code, BLYP relaxation in a fixed cell for the elastic constants, 2 runs (1 atom, 28×28×28 k-mesh, 1 step): 8 to 14 s each on 4 vCPUs (AMD EPYC)."]}}